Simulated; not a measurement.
{"title": "Later ligand exchange, on amorphous SiO₂ with 4.1 OH per nm²: first AlMe₂(OiPr) monomer binds at O–H and loses Me as CH₄; then the grafted group loses Me as CH₄ to another O–H; and in this step the grafted group loses OiPr as iPrOH to another O–H", "sort": "later ligand exchange", "process": "Steps of this sort occur in a precursor's half-cycle of atomic layer deposition. These molecules and this surface are one of many combinations that were calculated for comparison, and need not be a working process.", "equation": "O–H* + (O)₂Al(OiPr)* → (O)₃Al* + iPrOH", "notation": "A star marks what is bound to the surface. The atoms before a grafted atom count the surface's hydrogens that its ligands have taken, and it may be bonded to more. Me is methyl and OiPr is isopropoxo.", "surface": "amorphous SiO₂ with 4.1 OH per nm², carrying the product of O–H* + AlMe₂(OiPr) → O–AlMe(OiPr)* + CH₄, and then of O–H* + O–AlMe(OiPr)* → (O)₂Al(OiPr)* + CH₄. Its Al atom is bonded to two O, one OH and one Si of the face's own", "molecules": ["AlMe₂(OiPr), isopropoxodimethylaluminium (DMAI)", "iPrOH, isopropanol"], "series": [{"series": "on several surfaces: first AlMe₂(OiPr) monomer binds at X–H and loses Me as CH₄; then the grafted group loses Me as CH₄ to another X–H; and in this step the grafted group loses OiPr as iPrOH to another X–H", "what_changes": "the surface", "here": "amorphous SiO₂ with 4.1 OH per nm²"}], "method": {"slab": "The slab was cut from a glass that the learned potential PET-MAD-S 1.6 quenched from the melt, and that r²SCAN+rVV10 relaxed to zero stress. Its lower part is held, and the cut bonds there are capped with H or OH. That potential chose which silanols to condense, and annealed the top, and r²SCAN+rVV10 then chose among several forms. This is one patch of 1.5 nm² of one glass, whose sites differ from each other and from other patches'. It has strained small rings, and hollows about 5 Å deep. The first exchange was kept to silanols with another Si's within 3.2 Å, so that a second is in reach. For this record DFT relaxed all but the 34 held atoms of the slab's 111 (AlSi₂₉C₃H₁₇O₆₁), in a periodic cell of 12.05 by 12.04 Å at 91° (1.45 nm²) that is 27.5 Å high.", "dft": "Plane-wave PAW DFT in our DFT code, with a cutoff of 540 eV (around which the plane waves fade out), the Γ point alone, Gaussian smearing of 0.01 eV and a dipole correction. Each gas is one molecule in a box, at the same cutoff. Structures were converged on r²SCAN+rVV10's own forces, to 0.03 eV/Å unless a doubt says otherwise, by our optimiser, in which a learned potential only chooses the next point. Each energy is then a single point with a search for lower electronic states, magnetic ones included. The values in HSE06-D3(BJ), rev-vdW-DF2, RPBE and ωB97M-V are such single points on r²SCAN+rVV10's structures, and not those methods' own minima or saddles. RPBE has no dispersion term, so can put a state that dispersion binds, as it does a large adsorbed molecule, far too high.", "search": "Paths were searched with the potential PET-MAD (PET-MAD-S 1.6, learned from r²SCAN without spin), with D3(BJ) added. From 4 choices of reacting atoms it relaxed 200 poses with the bonds half made, tried to climb from 32 of them to saddles, and drove the bonds from 20 other starts, and found 51 paths, repeats included. The choices were of these sorts: at an OH bonded to one Al and one Si, with that group's own hydrogen; at an OH bonded to one Si, with that group's own hydrogen; at an OH bonded to one Al and one Si, with the proton of a neighbour, an OH bonded to one Si. A second learned potential made 173 further searches for saddles. The path that is given began as the second potential's proposal. 6 of the lowest paths were then tried in DFT. The record gives one that runs downhill from the gas if there is one, and otherwise the lowest, preferring those without side reactions. Each saddle has a negative curvature in DFT, and was followed down on both sides. A lower path, or another reaction altogether, may exist.", "zero_point_terms": "They are harmonic, from the vibrations of 20 atoms at and around the reacting bonds, with all the others held. Each is for r²SCAN+rVV10's own states, and needn't suit a method whose value is between others."}, "known_errors": ["This sort of step missed our check against measurements. Against 4 measured apparent activation energies, of silanes with silica's OH and of water with Al–CH₃, with zero-point terms added, r²SCAN+rVV10 was off by 0.27 eV on average (31% of their mean size), and too low in 2. On the same structures the error was 0.26 eV (30%) in HSE06-D3(BJ), 0.28 eV (33%) in rev-vdW-DF2, 0.48 eV (56%) in RPBE. Of 5 differences over 0.3 eV between those cases, r²SCAN+rVV10 had the right sign in 3, and was off by 0.45 eV (55%) on average. One reference was measured in supercritical CO₂, and one is our slope through two measured rates. No barrier of a metal precursor, or on a nitride, was checked. As a rough test of energies, one molecule's ligand exchanges in r²SCAN+rVV10 released this share of a whole cycle's measured heat, which includes the film's condensation: 72% for Al₂O₃.", "In 97 random steps of this kind, searched with one potential, a second search with twice the tries found a path more than 0.1 eV lower, or one with no barrier, in 16, where barriers averaged 0.9 eV. Three slower ones hadn't ended, and neither search can find a mechanism that wasn't among its routes.", "On our structures, mostly of non-metals, VASP's single points repeated 133 of r²SCAN+rVV10's barriers to 0.008 eV on average (1% of their mean size), and 159 reaction energies to 0.012 eV (1%). A finer k-mesh moved such values by under 0.01 eV on average (under 1%), and by 0.17 eV at most.", "Energies are electronic ones, extrapolated to no smearing, with no zero-point, thermal or entropy terms and no spin–orbit coupling. They hold for this slab and coverage, and the slab's size wasn't varied for this case."], "reacting_bonds": {"site_and_mechanism": "at an OH bonded to one Al and one Si, with the proton of a neighbour, an OH bonded to one Si", "bonds_to_form": ["H99–O104"], "bonds_to_break": ["O98–H99"], "pairs_that_the_search_drew_together": ["H97–O98"], "bonds_free_to_break_or_stay": ["Al100–O104", "O95–H97"]}, "outcome": "One saddle was found on the path. The path's largest rise is from the surface before the step to the products apart.", "values": [{"quantity": "barrier", "definition": "The energy of the saddle less that of the surface before the step.", "eV": {"r²SCAN+rVV10": 0.45, "HSE06-D3(BJ)": 0.47, "rev-vdW-DF2": 0.39, "RPBE": 0.47, "ωB97M-V": 0.6}, "agreement": "The slab's 4 methods with dispersion span 0.21 eV, or 47% of r²SCAN+rVV10's value.", "zero_point_term_to_add_eV": {"r²SCAN+rVV10": -0.1}}, {"quantity": "reverse barrier", "definition": "The energy of the saddle less that of the path's end.", "eV": {"r²SCAN+rVV10": 0.28, "HSE06-D3(BJ)": 0.3, "rev-vdW-DF2": 0.22, "RPBE": 0.31, "ωB97M-V": 0.42}, "agreement": "The slab's 4 methods with dispersion span 0.20 eV, or 71% of r²SCAN+rVV10's value.", "zero_point_term_to_add_eV": {"r²SCAN+rVV10": -0.14}}, {"quantity": "largest rise", "definition": "Each method's own largest rise from one state to a later one, between the reactants and the products, among the states that it calculated. In r²SCAN+rVV10 it's from the surface before the step to the products apart.", "eV": {"r²SCAN+rVV10": 2.49, "HSE06-D3(BJ)": 2.41, "rev-vdW-DF2": 2.29, "RPBE": 1.67, "ωB97M-V": 2.44}, "agreement": "The slab's 4 methods with dispersion span 0.20 eV, or 8% of r²SCAN+rVV10's value.", "zero_point_term_to_add_eV": {"r²SCAN+rVV10": -0.05}}, {"quantity": "reaction energy", "definition": "The energy of the products apart less that of the surface before the step. It's negative where the step releases energy. The surface after was relaxed from this path's end, and may not be in its lowest form.", "eV": {"r²SCAN+rVV10": 2.49, "HSE06-D3(BJ)": 2.41, "rev-vdW-DF2": 2.29, "RPBE": 1.67, "ωB97M-V": 2.44}, "agreement": "The slab's 4 methods with dispersion agree on the sign, and span 0.20 eV, or 8% of r²SCAN+rVV10's value. RPBE, without dispersion, has the same sign as r²SCAN+rVV10.", "zero_point_term_to_add_eV": {"r²SCAN+rVV10": -0.05}}, {"quantity": "reaction energy to the lowest product found", "definition": "The same equation's energy, to the lowest product of a separate search over sites and conformers, which a learned potential proposed and DFT relaxed. No path to that product was calculated. This case's series take this value. Its route or site, before it relaxed: at an OH bonded to one Al and one Si, with that group's own hydrogen. In it O95 is bonded to Si72 and Al100; Al100 is bonded to O96, O94, O95, O63, Si72 and Si74. It's the lower of the two in r²SCAN+rVV10, but in RPBE the product of the plain reaction energy lies lower.", "eV": {"r²SCAN+rVV10": 2.43, "HSE06-D3(BJ)": 2.36, "rev-vdW-DF2": 2.28, "RPBE": 1.75, "ωB97M-V": 2.4}, "agreement": "The slab's 4 methods with dispersion agree on the sign, and span 0.15 eV, or 6% of r²SCAN+rVV10's value. RPBE, without dispersion, has the same sign as r²SCAN+rVV10."}, {"quantity": "reaction energy before anything leaves", "definition": "The energy of the path's end less that of the surface before the step.", "eV": {"r²SCAN+rVV10": 0.17, "HSE06-D3(BJ)": 0.17, "rev-vdW-DF2": 0.17, "RPBE": 0.17, "ωB97M-V": 0.17}, "agreement": "The slab's 4 methods with dispersion agree on the sign, and span 0.00 eV, or 0% of r²SCAN+rVV10's value. RPBE, without dispersion, has the same sign as r²SCAN+rVV10.", "zero_point_term_to_add_eV": {"r²SCAN+rVV10": 0.04}}, {"quantity": "desorption energy of what leaves", "definition": "The energy of the products apart less that of the path's end. It includes the surface's relaxation afterwards, and no barrier to it was searched for.", "eV": {"r²SCAN+rVV10": 2.32, "HSE06-D3(BJ)": 2.24, "rev-vdW-DF2": 2.13, "RPBE": 1.5, "ωB97M-V": 2.27}, "agreement": "The slab's 4 methods with dispersion agree on the sign, and span 0.19 eV, or 8% of r²SCAN+rVV10's value. RPBE, without dispersion, has the same sign as r²SCAN+rVV10.", "zero_point_term_to_add_eV": {"r²SCAN+rVV10": -0.09}}], "rate_constants": {"about": "log₁₀ of rates in s⁻¹ over one saddle at one site, by harmonic transition-state theory. Each takes its method's energies, and r²SCAN+rVV10's quantum vibrations of the atoms that the zero-point terms cover, with those under 50 cm⁻¹ raised to that. The spread is that of the methods with dispersion. It isn't the whole error, since tunnelling, other paths, anharmonic motion and the other atoms' entropy are left out. None is given where a barrier is too low for the theory, or from a molecule that the method binds by under 3kT. They haven't been checked against measurements, and aren't rates of growth or etching.", "tables": [{"of": "From the surface before the step over the saddle. The products lie above this saddle, so the whole step can be far slower.", "rates": [{"celsius": 100, "log10_per_second": {"r²SCAN+rVV10": 7.6, "HSE06-D3(BJ)": 7.2, "rev-vdW-DF2": 8.4, "RPBE": 7.2, "ωB97M-V": 5.5}, "spread_in_decades": 2.9}, {"celsius": 200, "log10_per_second": {"r²SCAN+rVV10": 8.5, "HSE06-D3(BJ)": 8.2, "rev-vdW-DF2": 9.1, "RPBE": 8.2, "ωB97M-V": 6.9}, "spread_in_decades": 2.2}, {"celsius": 300, "log10_per_second": {"r²SCAN+rVV10": 9.1, "HSE06-D3(BJ)": 8.9, "rev-vdW-DF2": 9.6, "RPBE": 8.8, "ωB97M-V": 7.8}, "spread_in_decades": 1.8}, {"celsius": 400, "log10_per_second": {"r²SCAN+rVV10": 9.5, "HSE06-D3(BJ)": 9.3, "rev-vdW-DF2": 10.0, "RPBE": 9.3, "ωB97M-V": 8.4}, "spread_in_decades": 1.6}]}, {"of": "Backwards from the path's end over the saddle. The molecule can desorb instead, so this doesn't rank gases by how readily they react.", "rates": [{"celsius": 100, "log10_per_second": {"r²SCAN+rVV10": 10.4, "HSE06-D3(BJ)": 10.2, "rev-vdW-DF2": 11.2, "RPBE": 10.1, "ωB97M-V": 8.5}, "spread_in_decades": 2.7}, {"celsius": 200, "log10_per_second": {"r²SCAN+rVV10": 10.8, "HSE06-D3(BJ)": 10.6, "rev-vdW-DF2": 11.4, "RPBE": 10.5, "ωB97M-V": 9.3}, "spread_in_decades": 2.1}, {"celsius": 300, "log10_per_second": {"r²SCAN+rVV10": 11.0, "HSE06-D3(BJ)": 10.9, "rev-vdW-DF2": 11.6, "RPBE": 10.8, "ωB97M-V": 9.8}, "spread_in_decades": 1.8}, {"celsius": 400, "log10_per_second": {"r²SCAN+rVV10": 11.2, "HSE06-D3(BJ)": 11.1, "rev-vdW-DF2": 11.7, "RPBE": 11.0, "ωB97M-V": 10.2}, "spread_in_decades": 1.5}]}]}, "states": {"about": "All of these are r²SCAN+rVV10's, unless a key names another method. An atom's number is its place in the cell, and a bonded neighbour is any atom within about 1.3 times the sum of the covalent radii, which at a saddle can be a mere contact. Energies count from the surface before the step, with any arriving gas far away. An imaginary wavenumber is from DFT's curvature along a direction that the optimiser's model gave, so its size is a lower limit. Stiff vibrations are the harmonic ones above 1300 cm⁻¹, of the atoms around the reacting bonds alone. A slab's gap and edges are those of the whole thin slab at its k-points, surface states and underside included, so they aren't the material's own. Where a molecule has no bound empty level, its LUMO is a state of its box. The dipole is the whole cell's, and is positive where its positive end is on top.", "in_order": [{"state": "the surface before the step", "is": "a minimum", "energy_eV": 0.0, "lengths_Å": {"H99–O104": 1.84, "O98–H99": 0.98, "H97–O98": 2.07, "Al100–O104": 1.71, "O95–H97": 0.97}, "bonded_neighbours_Å": {"O95": "H97 0.97, Si72 1.72, Al100 1.94", "H97": "O95 0.97", "O98": "H99 0.98, Si79 1.62", "H99": "O98 0.98", "Al100": "O96 1.70, O104 1.71, O94 1.75, O95 1.94, Si72 2.51", "O104": "C102 1.43, Al100 1.71"}, "bader_charges_e": {"O95": -1.52, "H97": 0.64, "O98": -1.49, "H99": 0.65, "Al100": 2.58, "O104": -1.42}, "gap_eV": {"r²SCAN+rVV10": 5.72, "HSE06-D3(BJ)": 6.76}, "band_edges_from_the_vacuum_eV": {"r²SCAN+rVV10": {"highest_filled": -7.17, "lowest_empty": -1.45}, "HSE06-D3(BJ)": {"highest_filled": -8.01, "lowest_empty": -1.25}}, "dipole_e_Å": -0.11}, {"state": "the path's start", "is": "a minimum", "energy_eV": 0.0, "lengths_Å": {"H99–O104": 1.79, "O98–H99": 0.99, "H97–O98": 2.07, "Al100–O104": 1.71, "O95–H97": 0.97}}, {"state": "the saddle", "is": "a saddle", "energy_eV": 0.45, "lengths_Å": {"H99–O104": 1.08, "O98–H99": 1.44, "H97–O98": 1.31, "Al100–O104": 1.81, "O95–H97": 1.14}, "angles_deg": {"O98–H99–O104": 162, "Al100–O104–H99": 105}, "imaginary_wavenumber_per_cm": 617, "bonded_neighbours_Å": {"O95": "H97 1.14, Si72 1.70, Al100 1.86", "H97": "O95 1.14", "O98": "Si79 1.61", "H99": "O104 1.08", "Al100": "O96 1.69, O94 1.74, O104 1.81, O95 1.86, Si72 2.43", "O104": "H99 1.08, C102 1.48, Al100 1.81"}, "bader_charges_e": {"O95": -1.58, "H97": 0.62, "O98": -1.51, "H99": 0.65, "Al100": 2.58, "O104": -1.32}, "gap_eV": {"r²SCAN+rVV10": 6.16, "HSE06-D3(BJ)": 7.21}, "dipole_e_Å": 0.11}, {"state": "the path's end", "is": "a minimum", "energy_eV": 0.17, "lengths_Å": {"H99–O104": 0.99, "O98–H99": 1.94, "H97–O98": 0.98, "Al100–O104": 1.86, "O95–H97": 1.84}, "bonded_neighbours_Å": {"O95": "Si72 1.65, Al100 1.79", "H97": "O98 0.98", "O98": "H97 0.98, Si79 1.65", "H99": "O104 0.99", "Al100": "O96 1.70, O94 1.75, O95 1.79, O104 1.86, Si72 2.36", "O104": "H99 0.99, C102 1.50, Al100 1.86"}, "bader_charges_e": {"O95": -1.67, "H97": 0.62, "O98": -1.46, "H99": 0.64, "Al100": 2.57, "O104": -1.27}, "gap_eV": {"r²SCAN+rVV10": 5.86, "HSE06-D3(BJ)": 6.9}, "dipole_e_Å": 0.28}, {"state": "the surface after the step", "is": "a minimum", "lengths_Å": {"H97–O98": 0.97, "O95–H97": 2.05}, "stiff_vibrations_per_cm": [3736], "bonded_neighbours_Å": {"O95": "Si72 1.66, Al100 1.74", "H97": "O98 0.97", "O98": "H97 0.97, Si79 1.61", "Al100": "O96 1.67, O94 1.72, O95 1.74, Si72 2.32"}, "bader_charges_e": {"O95": -1.67, "H97": 0.63, "O98": -1.46, "Al100": 2.54}, "gap_eV": {"r²SCAN+rVV10": 5.74, "HSE06-D3(BJ)": 6.71}, "band_edges_from_the_vacuum_eV": {"r²SCAN+rVV10": {"highest_filled": -8.16, "lowest_empty": -2.42}, "HSE06-D3(BJ)": {"highest_filled": -9.04, "lowest_empty": -2.33}}, "dipole_e_Å": -0.48}, {"state": "the leaving gas", "is": "a molecule of C₃H₈O", "lengths_Å": {"H99–O104": 0.96}, "bonded_neighbours_Å": {"H99": "O104 0.96", "O104": "H99 0.96, C102 1.43"}, "bader_charges_e": {"H99": 0.55, "O104": -1.11}, "homo_lumo_gap_eV": {"r²SCAN+rVV10": 6.31, "HSE06-D3(BJ)": 6.9}}]}, "structures": {"about": "Positions in Å of the reacting groups and the atoms that hold them, with the vacuum along +z. The slab is periodic in its plane, so two bonded atoms may be printed a cell apart. The minima and saddles are r²SCAN+rVV10's.", "the path's start": "Si72 8.55 5.85 14.53; Si79 11.30 6.57 14.93; O94 7.56 5.65 15.76; O95 9.26 4.30 14.70; O96 7.39 2.74 16.18; H97 10.23 4.19 14.72; O98 11.52 5.30 15.90; H99 10.90 5.08 16.64; Al100 8.28 4.18 16.38; C101 8.81 3.15 19.51; C102 9.95 3.41 18.54; C103 11.17 3.99 19.24; O104 9.53 4.35 17.53; H105 9.10 2.44 20.27; H106 7.94 2.74 18.98; H107 8.51 4.08 20.00; H108 10.22 2.48 18.05; H109 11.97 4.17 18.53; H110 10.92 4.93 19.73; H111 11.54 3.29 20.00", "the saddle": "Si72 8.56 5.88 14.49; Si79 11.26 6.55 14.89; O94 7.56 5.72 15.75; O95 9.33 4.38 14.71; O96 7.44 2.73 16.19; H97 10.37 4.60 15.12; O98 11.29 5.23 15.81; H99 10.42 4.84 16.89; Al100 8.27 4.20 16.23; C101 9.02 2.94 19.27; C102 10.12 3.29 18.30; C103 11.39 3.78 18.95; O104 9.61 4.39 17.44; H105 9.35 2.12 19.91; H106 8.12 2.61 18.76; H107 8.79 3.80 19.91; H108 10.33 2.44 17.64; H109 12.13 4.06 18.20; H110 11.18 4.63 19.59; H111 11.81 2.98 19.56", "the path's end": "Si72 8.57 5.83 14.51; Si79 11.25 6.59 14.86; O94 7.53 5.76 15.76; O95 9.28 4.37 14.76; O96 7.38 2.72 16.20; H97 10.97 4.59 15.47; O98 11.44 5.33 15.91; H99 10.17 4.83 17.28; Al100 8.20 4.20 16.18; C101 8.81 2.65 19.24; C102 9.90 3.08 18.29; C103 11.20 3.44 18.96; O104 9.40 4.31 17.59; H105 9.11 1.73 19.74; H106 7.88 2.44 18.70; H107 8.63 3.42 19.99; H108 10.06 2.33 17.51; H109 11.94 3.78 18.23; H110 11.05 4.21 19.71; H111 11.60 2.55 19.45"}, "run_times": ["search for the lowest product with the learned potential PET-MAD and D3(BJ), 3 runs (111 to 121 atoms): 554 to 1,645 s each on 16 vCPUs (AMD EPYC).", "first guesses at the step's saddles with the learned potential PET-MAD and D3(BJ), 3 runs (111 to 121 atoms): 560 to 835 s each on 16 vCPUs (AMD EPYC).", "relaxations with a learned potential, and not DFT, 3 runs (99 to 116 atoms): 5 to 66 s each on one shared H100.", "checks of the proposed structures with the learned potential PET-MAD and D3(BJ), 4 runs (111 to 121 atoms): 45 to 196 s each on 8 vCPUs (AMD EPYC, Intel Xeon).", "r²SCAN+rVV10 relaxation in our DFT code, with the learned potential PET-MAD choosing the steps, 16 runs (99 to 116 atoms): 30 to 159 s each on 16 vCPUs (AMD EPYC, Intel Xeon, Intel Xeon 6975P-C).", "r²SCAN+rVV10 single point in our DFT code, with a search for lower electronic states, 20 runs (99 to 116 atoms): 40 to 392 s each on 16 vCPUs (AMD EPYC, Intel Xeon).", "r²SCAN+rVV10 relaxation of a molecule in our DFT code, with the learned potential PET-MAD choosing the steps, 3 runs (12 to 20 atoms): 34 to 46 s each on 8 vCPUs (AMD EPYC, Intel Xeon).", "r²SCAN+rVV10 single point of a molecule in our DFT code, with a search for lower electronic states, 3 runs (12 to 20 atoms): 35 to 38 s each on 8 vCPUs (AMD EPYC, Intel Xeon).", "search for the step's paths with the learned potential PET-MAD and D3(BJ) (111 atoms): 3,815 s on 16 vCPUs (AMD EPYC).", "searches for saddles and their ends with a learned potential, and not DFT, 3 runs (111 atoms): 18 to 98 s each on one shared H100.", "turning groups about their bonds, with no energies: 3 s on 4 vCPUs (AMD EPYC).", "r²SCAN+rVV10 search for saddles and their ends in our DFT code, with the learned potential PET-MAD choosing the steps (111 atoms): 1,397 s on 16 vCPUs (AMD EPYC).", "rev-vdW-DF2 single point in our DFT code, with a search for lower electronic states, 2 runs (99 to 111 atoms): 64 to 132 s each on 16 vCPUs (AMD EPYC, Intel Xeon).", "RPBE single point in our DFT code, with a search for lower electronic states, 2 runs (99 to 111 atoms): 22 to 36 s each on 16 vCPUs (AMD EPYC).", "HSE06-D3(BJ) single point in our DFT code, with a search for lower electronic states, 2 runs (99 to 111 atoms): 160 to 486 s each on 16 vCPUs (AMD EPYC, Intel Xeon).", "ωB97M-V single point in our DFT code, with a search for lower electronic states, 2 runs (99 to 111 atoms): 359 to 624 s each on 16 vCPUs (AMD EPYC).", "rev-vdW-DF2 single point of a molecule in our DFT code, with a search for lower electronic states (12 atoms): 31 s on 8 vCPUs (AMD EPYC).", "RPBE single point of a molecule in our DFT code, with a search for lower electronic states (12 atoms): 16 s on 8 vCPUs (AMD EPYC).", "HSE06-D3(BJ) single point of a molecule in our DFT code, with a search for lower electronic states (12 atoms): 28 s on 8 vCPUs (Intel Xeon).", "ωB97M-V single point of a molecule in our DFT code, with a search for lower electronic states (12 atoms): 87 s on 8 vCPUs (AMD EPYC).", "rev-vdW-DF2 single points on 3 structures in our DFT code, with a search for lower electronic states (111 atoms): 318 s on 16 vCPUs (Intel Xeon).", "RPBE single points on 3 structures in our DFT code, with a search for lower electronic states (111 atoms): 96 s on 16 vCPUs (Intel Xeon).", "HSE06-D3(BJ) single points on 3 structures in our DFT code, with a search for lower electronic states (111 atoms): 1,085 s on 16 vCPUs (Intel Xeon).", "ωB97M-V single points on 3 structures in our DFT code, with a search for lower electronic states (111 atoms): 2,505 s on 16 vCPUs (Intel Xeon).", "r²SCAN+rVV10 force constants by finite differences in our DFT code, 4 runs (99 to 111 atoms): 320 to 955 s each on 16 vCPUs (AMD EPYC).", "r²SCAN+rVV10 force constants by finite differences in our DFT code (12 atoms): 356 s on 8 vCPUs (AMD EPYC)."]}